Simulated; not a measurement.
{"formula": "Bi4SnTe7", "space_group": "P-3m1", "property": "band gap under pressure", "method": {"name": "r²SCAN+rVV10, from cells of slightly less and more volume with the shape and atoms relaxed, at 0 K", "program": "dft", "known_error": "In our tests of r²SCAN on nine mostly stiff crystals without moments, the gap's dE/d ln V was on average 1.0 eV from the measured one and its dE/dP 7 meV per GPa, though a soft crystal's error per GPa can be many times that."}, "notes": ["Its molecules, chains or layers are only weakly bound to one another, so the modulus, and any slope per GPa, is rough.", "The remaining notes are on the crystal's structure and ground state.", "Without spin–orbit coupling, the gap in r²SCAN+rVV10 of a compound of Pb, Bi or Po can be far wider than the real one, as it is in PbTe and Bi₂Te₃.", "With spin–orbit coupling a gap in r²SCAN+rVV10 is usually too narrow, so it needn't be nearer the real one than the gap without."], "caution": "Some of these results are doubtful; see the notes after them.", "values": {"gap_slope_with_pressure_meV_per_GPa": -118, "gap_slope_with_log_volume_eV": 3.45, "least_direct_gap_slope_with_log_volume_eV": 3.45, "hydrostatic_bulk_modulus_GPa": 29.3}, "structure": {"cell": {"a": 4.407, "c": 24.581}, "sites": [["Bi", "2d", "1/3", "2/3", 0.159], ["Bi", "2d", "1/3", "2/3", 0.4172], ["Sn", "1a", 0, 0, 0], ["Te", "1b", 0, 0, 0.5], ["Te", "2c", 0, 0, 0.2281], ["Te", "2d", "1/3", "2/3", 0.6522], ["Te", "2d", "1/3", "2/3", 0.9247]], "relaxed_in": "r²SCAN+rVV10", "starting_structure": "a calculated one from the Materials Project"}, "ground_state": {"method": "r²SCAN+rVV10", "program": "dft", "energy_above_hull_meV_per_atom": 1, "band_gap_eV": 0.66, "band_gap_with_spin_orbit_eV": 0.0, "magnetic_order": "none"}, "notes_on_the_results": {"notes": ["With 2% less and more volume (steps of 0.02 in ln V), and the shape and atoms relaxed, the pressure changes by +0.65 and −0.52 GPa, which is a bulk modulus of 29.3 GPa. Each 1% of volume changes a by 0.18% and c by 0.64%.", "The r²SCAN+rVV10 gap changes by −69 meV when squeezed and by +69 meV when stretched, so dE/d ln V is 3.45 eV and dE/dP is −117.7 meV per GPa.", "The gap stays direct, so the least direct gap has nearly the same slope.", "Spin–orbit coupling closes the gap in r²SCAN+rVV10, so these values, which leave it out, may be far off."]}, "run_times": {"this_property": ["r²SCAN+rVV10 relaxation in a fixed cell, 5 runs (12 atoms, 144 k-points): from 12 s (1 step) to 63 s (4 steps) on 16 vCPUs, summing to 3.6 min.", "r²SCAN+rVV10 single point with band energies, 3 runs (12 atoms, 98 k-points, bands at 27 k-points): 12 to 14 s each on 16 vCPUs (AMD EPYC), summing to 40 s.", "Together these used 69 vCPU-minutes."]}}